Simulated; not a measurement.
{"material": "amorphous Ga₂₈Sb₂₇Te₃₉Se₆", "nominal_atomic_percent": {"Ga": 28.0, "Sb": 27.0, "Se": 6.0, "Te": 39.0}, "how_its_cells_were_made": "A learned potential (a NEP) cooled 6 melts of about 100 atoms (starting temperature 1200 K) at 0.7 K/ps, under 0.3 GPa, and another, PET-MAD, annealed them. VASP, in r²SCAN+rVV10 without spin, then relaxed each glass's atoms and volume at 0 K. The melts were cooled under a load, which was chosen to bring six trial glasses near their measured densities. So fast a quench leaves more disorder than a real glass has, and the composition may really crystallise or unmix.", "cell": "Number 2 of 6. One cell's values scatter about the glass's.", "atoms_in_the_cell": {"Ga": 29, "Sb": 27, "Se": 6, "Te": 40}, "structure": {"method": "A learned potential's quench, last relaxed in r²SCAN+rVV10 by our DFT code.", "cubic_cell_side_angstrom": 14.801, "positions_angstrom": {"Ga": [[7.16, 1.41, 12.53], [14.71, 11.27, 5.03], [8.83, 11.93, 12.69], [4.48, 5.4, 6.36], [14.53, 7.29, 0.2], [10.7, 0.28, 13.51], [3.31, 13.2, 1.56], [0.65, 11.48, 9.44], [0.57, 13.43, 3.99], [2.72, 1.02, 13.43], [2.68, 8.88, 0.75], [5.01, 10.88, 9.98], [14.24, 2.13, 5.96], [14.3, 4.84, 8.78], [7.19, 2.99, 3.61], [10.63, 3.51, 11.35], [3.67, 7.82, 11.99], [10.48, 5.01, 7.97], [0.95, 0.55, 9.79], [1.61, 9.17, 11.86], [4.68, 1.02, 9.93], [6.85, 5.61, 6.95], [6.28, 11.5, 3.06], [6.33, 6.02, 1.96], [9.26, 3.51, 0.33], [2.21, 5.05, 14.43], [5.98, 6.66, 14.36], [0.54, 2.35, 2.38], [7.53, 8.89, 11.12]], "Sb": [[6.22, 0.81, 6.5], [9.43, 8.87, 9.18], [13.04, 3.22, 14.33], [5.92, 12.12, 7.77], [4.29, 11.57, 4.84], [5.91, 8.72, 2.87], [3.0, 3.66, 7.82], [7.85, 3.13, 6.23], [11.9, 13.87, 6.49], [11.47, 9.41, 11.37], [12.55, 11.49, 2.11], [11.93, 9.15, 3.61], [8.51, 7.61, 6.02], [3.03, 7.41, 5.43], [2.02, 8.32, 7.93], [14.09, 8.14, 7.02], [8.39, 14.39, 4.99], [8.69, 8.5, 3.35], [9.91, 12.61, 1.76], [5.36, 8.99, 5.67], [8.9, 10.41, 0.14], [10.92, 12.15, 11.05], [11.43, 0.12, 3.82], [7.7, 0.58, 2.41], [8.7, 11.53, 4.13], [11.73, 10.06, 14.55], [10.31, 2.36, 7.46]], "Se": [[4.93, 0.35, 12.26], [6.67, 11.07, 11.85], [8.43, 14.29, 13.47], [5.09, 3.28, 9.28], [10.86, 1.68, 0.72], [1.83, 6.69, 1.49]], "Te": [[14.46, 5.49, 6.26], [1.73, 13.63, 14.37], [5.93, 13.26, 1.1], [8.18, 2.86, 10.54], [14.67, 14.38, 6.38], [2.73, 11.56, 11.16], [14.2, 9.14, 10.22], [14.7, 8.71, 4.21], [8.56, 11.17, 7.54], [13.99, 0.02, 2.21], [6.99, 14.54, 9.02], [12.26, 11.1, 6.21], [0.5, 9.75, 14.23], [8.82, 4.93, 2.54], [4.94, 4.43, 3.66], [11.8, 2.74, 4.97], [2.55, 10.81, 2.58], [3.01, 14.56, 8.44], [2.97, 14.48, 3.79], [4.82, 9.14, 14.13], [8.26, 5.87, 9.16], [5.23, 8.22, 9.84], [8.2, 7.24, 13.05], [13.95, 2.28, 8.55], [12.04, 5.54, 10.04], [10.86, 4.96, 13.58], [10.99, 6.36, 5.8], [11.92, 1.31, 11.47], [1.52, 2.99, 4.7], [1.87, 5.63, 9.57], [13.99, 13.46, 10.05], [2.73, 2.7, 0.77], [12.07, 7.44, 1.19], [1.73, 11.19, 7.07], [4.25, 5.34, 12.77], [12.25, 12.92, 13.5], [13.6, 4.26, 2.08], [1.41, 2.29, 11.65], [14.79, 5.52, 13.07], [6.82, 2.99, 14.55]]}}, "density": {"method": "The volume that VASP's r²SCAN+rVV10 gave after the learned potential's quench.", "known_error": "It was about 4% under the measured density in 32 chalcogenide glasses and films.", "g_per_cm3": 5.58}, "thermal_conductivity": {"method": "Calculated by the harmonic theory of Allen and Feldman, in r²SCAN+rVV10 without spin, by our plane-wave PAW DFT code. That relaxed the cell's atoms again at its volume, to 0.003 eV/Å, and found its force constants by perturbation theory, at 420 eV and Γ. They were interpolated to 4×4×4 wavevectors. The long-ranged forces of the Born charges are left out in this cell, where the filled and empty levels at that k-point, which may be a defect's, lie within 0.5 eV, and the levels there are smeared by 0.05 eV. A mode's diffusivity sums its couplings to the others by the heat flux, and we gave that sum's delta function a Gaussian's standard deviation of 0.34 meV, which is four spacings of the lower half of the modes. The modes have Bose–Einstein statistics, and the structure is frozen at every temperature. Anharmonicity, the long free paths of sound waves, any electrons' heat and a film's interfaces are left out.", "known_error": "It usually reads low, and it failed its check on changes. For about 35 chalcogenide glasses and films at room temperature, it gave a median of about 0.75 of the measured value, and 0.6 to 1.15 for eight in ten. Most bulk selenides read about 0.7, as did Ge₂Sb₂Te₅, the best-measured film, while one laboratory's films and two Te-rich glasses mostly read high. It followed the changes among bulk Ge–Ga–Se glasses, but among like tellurides it did worse than assuming none. Other temperatures are unchecked, and many such glasses soften or crystallise below 600 K.", "at_300_k_w_per_m_k": 0.153, "along_x_y_and_z_at_300_k_w_per_m_k": [0.155, 0.163, 0.143], "by_temperature_w_per_m_k": {"100 K": 0.143, "150 K": 0.149, "200 K": 0.152, "250 K": 0.153, "300 K": 0.153, "400 K": 0.154, "500 K": 0.154, "600 K": 0.155}}, "run_times": ["r²SCAN+rVV10 relaxation, perturbation theory and Allen–Feldman sums in our DFT code (102 atoms): 4,066 s on 16 vCPUs (AMD EPYC)."]}